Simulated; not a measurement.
{"formula": "Ba2AuAl7", "space_group": "P4mm", "property": "optical response and colour of a metal", "method": {"name": "r²SCAN", "program": "dft", "known_error": "In our tests on 21 metals, its reflectance near 633 nm missed the measured one by 4 percentage points in the median, but by 19 to 28 in copper, TiN and AuAl₂, and in an earlier test by 38 in VN."}, "notes": ["The spectrum is that of independent particles, without local fields or spin–orbit coupling. The free electrons' damping isn't calculated, but taken as 0.1 eV. The transitions between bands are smeared by 0.1 eV, and their lifetimes, which would smooth peaks and dips, are left out.", "A reflectance is a flat surface's at normal incidence, and the colour is that of its mirror reflection in daylight. They and ε are means over polarisations. The film is free-standing and has that mean ε, and the sunlight is AM1.5G. The sphere is far smaller than the wavelength, and a value for a range is a mean over photon energy.", "The lowest plasmon is taken as the first energy at which ε₁ rises through zero with an ε₂ under 2, or under 5 if that zero is sharp. The strongest peak of energy loss can lie far higher. Over 8 eV ε₁ often grazes zero, so the plasmon can be many eV wide, and another zero could have counted. Its energy hasn't been tested against measurement."], "caution": "The crystal's structure or ground state is in some doubt; see the notes after the results.", "values": {"unscreened_plasma_energy_of_free_electrons_eV": 3.85, "least_unscreened_plasma_energy_over_polarisations_eV": 3.07, "polarisation_of_plasmon_and_onset": "across c", "lowest_plasmon_eV": 12.0, "interband_onset_eV": null, "reflectance_percent": {"450 nm": 57, "550 nm": 58, "633 nm": 58, "650 nm": 57}, "permittivity_at_633_nm": {"ε1": -0.45, "ε2": 26}, "interband_ε2": {"0.5 eV": 62, "0.75 eV": 42, "1 eV": 27, "1.25 eV": 24, "1.5 eV": 22, "2 eV": 25, "3 eV": 17, "5 eV": 4.7}, "plasmonic_quality_−ε1/ε2_at_633_nm": 0.02, "colour_CIELAB": {"L*": 81, "a*": -1, "b*": 1, "C*": 1}, "sunlight_absorbed_by_an_opaque_piece_percent": 40, "daylight_through_a_10_nm_film_percent": 19, "width_of_hyperbolic_range_eV": 0.0, "absorption_of_a_small_sphere_in_water_um2_per_um3": {"400 to 700 nm": 13, "700 to 1350 nm": 5.7}, "mean_interband_ε2_from_800_to_2500_nm": 33}, "structure": {"cell": {"a": 4.529, "c": 11.325}, "sites": [["Ba", "1a", 0, 0, 0], ["Ba", "1b", 0.5, 0.5, 0.4991], ["Au", "1a", 0, 0, 0.3688], ["Al", "1a", 0, 0, 0.6044], ["Al", "1b", 0.5, 0.5, 0.1157], ["Al", "1b", 0.5, 0.5, 0.8749], ["Al", "2c", 0.5, 0, 0.2511], ["Al", "2c", 0.5, 0, 0.7431]], "relaxed_in": "r²SCAN", "starting_structure": "a guess, made by putting other elements into another crystal's structure, and relaxing or resizing it with learned potentials"}, "ground_state": {"method": "r²SCAN", "program": "dft", "energy_above_hull_meV_per_atom": 0, "magnetic_order": "none"}, "notes_on_the_results": {"notes": ["The free electrons' plasma energy is 3.85 eV (4.2 across c and 3.1 along c). The plasmon is given for light polarised across c, where the crystal conducts best. That polarisation's ε₁ first rises through zero at 1.48 eV, but with an ε₂ of 24 that is too damped to count as a plasmon. The lowest zero that is sharp, or has little loss, is the plasmon at 12.00 eV.", "For light polarised across c, the ε₂ of the transitions between bands is already over 1 at 0.3 eV, the lowest energy that is looked at, so no onset is given. A clear window, in which it stays under 1 just above the plasmon, is looked for only where the plasmon lies under 5 eV.", "At 633 nm, by axis, ε is −2.0 + 29i across c and 2.6 + 20i along c. Depending on the polarisation, it reflects 61% across c and 51% along c, a contrast of 9 points by the unrounded values.", "The absorption of a small sphere of it in water has no strong, clear peak between 0.5 and 5 eV, but rises to 112 μm² per μm³ by 5 eV. The sphere's plasmon needs ε₁ near −3.5 and a small ε₂.", "From 1.91 eV to 2.38 eV, ε₁ is negative for one polarisation and positive for another, and that is the widest of several such stretches. But to count as hyperbolic it has to be larger in size than ε₂ in both, and no such range is 0.05 eV wide. Within that stretch it comes nearest at 2.03 eV, where ε is −3.7 + 28i across c and 2.6 + 20i along c.", "The remaining notes are on the crystal's structure and ground state.", "Learned potentials relaxed some other structures of this formula and put them higher, and DFT didn't calculate them, so one may still be lower."]}, "run_times": {"this_property": ["r²SCAN single point with independent-particle optics (10 atoms, 256 k-points, 76 empty bands): 7.9 min on 4 vCPUs (AMD EPYC)."]}}